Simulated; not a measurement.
{"formula": "Y2CoAlO6", "space_group": "P2_1/c", "property": "Bader charges", "method": {"name": "r²SCAN+U (U = 2.3 eV on Co), with Bader's analysis of the density", "program": "our DFT code", "known_error": "In our tests on over 100 crystals, our DFT code's and VASP's mean charges of an element differed by 0.01 e in the median, and by about 0.3 e at most, in perchlorates, where our DFT code's match a calculation with all the electrons."}, "notes": ["A Bader charge is not an oxidation state: in a salt it's usually smaller, and in an alloy it also counts how the atoms share the space.", "Our own script averages the atoms' charges, and gives any maximum of the density on a bond between two like atoms of a non-metal or metalloid to those atoms.", "The remaining notes are on the crystal's structure and ground state.", "In a compound of low-spin Fe, Co or Ni without moments, the gap in r²SCAN+U can be too wide as well as too narrow."], "values": {"mean_charges_e": {"Y": 2.24, "Co": 1.51, "Al": 2.59, "O": -1.43}, "mean_basin_volumes_Å3": {"Y": 11.7, "Co": 7.1, "Al": 3.1, "O": 11.4}}, "structure": {"cell": {"a": 5.173, "b": 5.351, "c": 8.988, "beta": 124.89}, "sites": [["Y", "4e", 0.236, 0.059, 0.7498], ["Co", "2a", 0, 0, 0], ["Al", "2d", 0.5, 0, 0.5], ["O", "4e", 0.1582, 0.2026, 0.4543], ["O", "4e", 0.253, 0.7064, 0.4536], ["O", "4e", 0.3404, 0.0229, 0.2521]], "relaxed_in": "r²SCAN+U (U = 2.3 eV on Co)", "starting_structure": "a calculated one from the Alexandria database"}, "ground_state": {"method": "r²SCAN+U", "program": "our DFT code", "energy_above_hull_meV_per_atom": 8, "magnetic_order": "none"}, "run_times": {"this_property": ["Our DFT code, r²SCAN+U single point with Bader charges (20 atoms, 200 k-points): 14 s on 16 vCPUs (AMD EPYC)."]}}